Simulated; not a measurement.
{"formula": "Ag2B2SeS3", "space_group": "C2", "property": "point defect", "of": {"defect": "B vacancy"}, "method": {"name": "r²SCAN supercell at one k-point, searched from several starting structures in PBEsol, corrected for its size, and set against HSE06's band edges", "program": "VASP 6.6.1, with our DFT code for the band edges and the permittivity, and pydefect 0.10.1 for the correction"}, "notes": ["Charges from +1 to −3 were calculated, in a supercell of 48 atoms whose images lie 9.8 Å apart. There, at one mean-value k-point, away from Γ, VASP relaxed 38 defect structures with PBEsol, and then, with r²SCAN, the best at each charge that the defect held. A relaxation stops, often at its first step in the second functional, once it is predicted to gain under 4 meV more in the first or 8 meV in the second, and that gain is counted. One that runs out of steps may have up to 50 meV left. The size correction (after Kumagai and Oba) uses a static permittivity of 9.3 to 10.5 by axis.", "The remaining notes are on the crystal's structure and ground state.", "r²SCAN puts Cu's and Ag's filled d levels too high, so such a compound's gap is typically 0.6 to 1.1 eV too narrow, and can close."], "caution": "Some of these results are doubtful; see the notes after them.", "values": {"host_band_gap_eV": 2.75, "stable_charges": null, "transition_levels": [{"charges": "+1/0", "above_valence_band_eV": null, "below_conduction_band_eV": null}, {"charges": "0/-1", "above_valence_band_eV": null, "below_conduction_band_eV": null}, {"charges": "-1/-3", "above_valence_band_eV": null, "below_conduction_band_eV": null}], "formation_energy_with_fermi_level_at_valence_band_top_eV": {"+1": 0.78, "0": null, "-1": 1.94, "-3": 4.19}, "formation_energy_with_fermi_level_in_mid_gap_eV": 0.08, "growth_for_these_energies": {"favours_the_defect": "most", "chemical_potentials_from_elements_at_0_K_eV": {"B": -0.87}, "in_equilibrium_with": ["the phases into which the crystal would decompose, in its place", "solid B₂S₃ from our own calculations", "solid BS₂"]}, "opposite_growth": {"chemical_potentials_from_elements_at_0_K_eV": {"B": -0.38}, "in_equilibrium_with": ["the phases into which the crystal would decompose, in its place", "solid B₂S₃ from our own calculations", "solid BS from our own calculations"], "adds_to_formation_energy_eV": 0.49}, "unpaired_electrons": {"+1": 0, "0": 1, "-1": 0, "-3": 0}}, "structure": {"cell": {"a": 10.075, "b": 5.472, "c": 5.699, "beta": 121.21}, "sites": [["Ag", "4c", 0.1391, 0, 0.8991], ["B", "4c", 0.1289, 0.463, 0.3893], ["Se", "2a", 0, 0.6348, 0], ["S", "2b", 0, 0.296, 0.5], ["S", "4c", 0.2593, 0.2235, 0.3529]], "relaxed_in": "r²SCAN", "starting_structure": "a guess, made by putting other elements into a known structure and scaling its cell"}, "ground_state": {"method": "r²SCAN", "program": "our DFT code", "energy_above_hull_meV_per_atom": 83, "magnetic_order": "none"}, "notes_on_the_results": {"notes": ["Aligned by the mean electrostatic potential, HSE06's valence-band top lies 0.46 eV below r²SCAN's, and its conduction-band bottom 0.12 eV above r²SCAN's, whose gap is 2.17 eV with the supercell's settings. Unless it is said below, a deep level stays put while those edges move, so its depth changes by that edge's shift.", "At a charge of −3, its 3 nearest S (at first 1.94 Å away) move about 0.1 Å outwards, and its nearest Se (at first 2.12 Å away) moves about 0.15 Å outwards. At a charge of −1, its 3 nearest S (at first 1.94 Å away) move by up to 0.2 Å outwards and 0.5 Å inwards, and its nearest Se (at first 2.12 Å away) moves about 0.25 Å outwards, and two S have formed a bond of 2.07 Å. At a charge of 0, with one unpaired electron and 47% of the atoms' spin on one Se, three S and one Ag, one Ag atom nearby moves 1.0 Å towards the site, and then has 3 S at 2.44 to 2.84 Å and 1 Se at 2.94 Å, while 2 other Ag atoms move 0.5 to 0.7 Å towards the site, and one S and one Se have formed a bond of 2.23 Å. At a charge of +1, one S atom nearby moves 1.6 Å, and then has 1 S at 2.07 Å and 1 Se at 2.32 Å.", "These energies put the crystal 83 meV per atom above its competing phases of other formulas, so it is taken as level with them, which narrows the chemical potentials' range or fixes them.", "At a charge of −1 the defect can capture an electron from the conduction-band bottom, which frees 1.45 eV. Its luminescence isn't settled, since its level (−1/−2) turns on whether one of its orbitals moves with a band edge, which is in doubt, so these numbers are only for information. The atoms then move, by 14.0 amu^½ Å in mass-weighted distance, and give 1.71 eV to phonons, which is more than that, so it gives off no light. Of that relaxation, 0.06 eV is the correction for the cell's size, mostly for the ions' polarisation beyond it. The motion and its forces are only those within the cell. By the forces that set off that motion, the phonons' mean energy is 15 meV, and so the Huang–Rhys factor is 114. The two states' parabolas cross 0.01 eV up, which is the classical barrier to capture without light. Any error in HSE06's gap passes into these energies. This capture is at the level (−1/−2), 1.30 eV above the valence-band top and 1.45 eV below the conduction-band bottom. That isn't among the levels above, since the state at a charge of −2 seems to miss being stable by 0.17 eV (which isn't settled) where it comes nearest. In that state, with one unpaired electron and 47% of the atoms' spin on three S, one Se and two Ag, its 3 nearest S (at first 1.94 Å away) move about 0.1 Å outwards, and its nearest Se (at first 2.12 Å away) moves about 0.2 Å outwards.", "At a charge of −1 at least one starting structure didn't settle, or rearranged the whole cell, and is left out. At a charge of −1 or above, the vacancy's holes can bond the anions around it in many ways. So further starting structures brought those anions together, or moved one towards the empty site. The most promising new structures, if any, were also relaxed in r²SCAN, and count where it finds them clearly lower. A still lower one isn't ruled out.", "This method gives each carrier all of its band edge's move from r²SCAN to HSE06, or none of it, though a carrier may really take a part. Carriers that several atoms near the defect share are given none, which may leave the calculated state too low at a charge of 0. Carriers in a wide orbital are given all of it, which raises the calculated state by 0.5 eV at a charge of −2, and may be too much. So the energy at a charge of 0 or −2 turns on that, and isn't settled. That leaves the list of stable charges and the levels (+1/0), (0/−1) and (−1/−3) unsettled.", "These further numbers aren't settled. At a charge of −2 the search for a trapped hole found one that is bound by 1.29 eV, but only 17% of it lies on its leading atom. The distortion that traps the hole costs 0.26 eV, so that its light would peak at 1.20 eV.", "These numbers aren't settled, and are only for information. The charges that came out stable are +1, 0, −1 and −3. With the Fermi level at the valence-band top, the formation energy came out at 1.17 eV at a charge of 0 and 3.24 eV at −2. Counted from the valence-band top, the runs put the level (+1/0) at 0.39 eV, the level (0/−1) at 0.78 eV and the level (−1/−3) at 1.12 eV.", "With the Fermi level less than 1.35 eV below the conduction-band bottom its energy is below zero, so it would form until it had pushed the Fermi level back. No growth is in equilibrium with so unstable a crystal. Its own atoms' chemical potentials are on average 0.08 eV higher than those that are used, and one element's may be many times that, which would shift the formation energies, but not the levels.", "The energy at a charge of 0 and the levels beside it aren't settled, since they turn on whether one of its orbitals shifts with a band edge from r²SCAN to HSE06. The size correction reaches 1.9 eV, so the energy at a charge of −3 is less sure. Only the nearest neighbours are listed, so longer bonds may be left out. HSE06 often makes so wide a gap too narrow, by a few tenths of an eV or, in the widest, by over 2 eV, so levels may lie further from one edge or both than is given, and one just inside the true gap may be missed. The edges' error also passes into the formation energies of charged states, and of those with a shallow or localised carrier."], "on_the_method": {"known_error": "This sort of defect wasn't checked systematically, but donors' levels deeper than 0.1 eV were 0.4 eV from measured ones on average, and anion vacancies' 0.6 eV; formation energies were 0.5 eV off for Schottky and Frenkel pairs, nearly all in halides, and a like calculation of neutral oxygen vacancies was 0.8 eV off."}}, "run_times": {"this_property": ["Our DFT code, r²SCAN single point (8 atoms, 72 k-points): 8 s on 4 vCPUs (Intel Xeon).", "Our DFT code, HSE06 single point with band energies (8 atoms, 75 k-points, bands at 6 k-points): 50 s on 16 vCPUs (Intel Xeon).", "Our DFT code, r²SCAN single point with band energies (8 atoms, 135 k-points, bands at 4 k-points): 12 s on 4 vCPUs (Intel Xeon).", "Our DFT code, r²SCAN DFPT Γ-point phonons, permittivity and Born charges with their ground state (8 atoms, 120 k-points, further k-points of its own for the field's response): 37 s on 16 vCPUs (AMD EPYC).", "pydefect, finite-size charge corrections, 44 runs: 1 to 3 s each on 4 vCPUs, summing to 86 s.", "Its runs, timed or not, include those on the perfect crystal, and any on an element, but not those behind its hull of competing phases."]}}